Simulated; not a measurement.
{"formula": "Dy2O3", "space_group": "C2/m", "property": "point defect", "of": {"defect": "Cl on O's site", "site": ["O", "2a", 0, 0, 0]}, "method": {"name": "HSE06 supercell at one k-point, with the atoms held where r²SCAN left them after a search in PBEsol, and corrected for its size", "program": "VASP 6.6.1, with our DFT code for the band gap and the permittivities, and pydefect 0.10.1 for the correction", "known_error": "Twenty donors' levels were 0.13 eV from measured ones on average, but the eight deeper than 0.1 eV were 0.3 off and the worst 1.2."}, "notes": ["Charges from +1 to −1 were calculated, in a supercell of 75 atoms whose images lie 10.2 Å apart. There, at one mean-value k-point, away from Γ, VASP relaxed eleven defect structures with PBEsol, and then, with r²SCAN, the best at each charge that the defect held. A relaxation stops, often at its first step in the second functional, once it is predicted to gain under 4 meV more in the first or 8 meV in the second, and that gain is counted. One that runs out of steps may have up to 50 meV left. The size correction (after Kumagai and Oba) uses a static permittivity of 18 to 28 by axis. Of three sites it is on the one that is lowest at a charge of +1, by 0.92 and 1.48 eV in PBEsol. Its other charges were started only there, and on another site its levels may differ. Of the five sites that O has, only three were calculated.", "Only the nearest neighbours are listed, so longer bonds may be left out.", "The remaining notes are on the crystal's structure and ground state.", "Dy is calculated as trivalent, with its 4f electrons held in the core, so their moment and levels are left out. Its PAW file is pslibrary's, regenerated with an added f projector that was set by agreement with VASP.", "The gap in r²SCAN is usually too narrow, but the 4f levels that are left out, above all Pr's and Tb's, can really lie inside a wide gap, and make the real one narrower still."], "caution": "Some of these results are doubtful; see the notes after them.", "values": {"host_band_gap_eV": 5.56, "stable_charges": null, "transition_levels": [{"charges": "+1/-1", "above_valence_band_eV": null, "below_conduction_band_eV": null}]}, "structure": {"cell": {"a": 13.91, "b": 3.486, "c": 8.596, "beta": 100.07}, "sites": [["Dy", "4i", 0.135, 0, 0.487], ["Dy", "4i", 0.1907, 0, 0.1373], ["Dy", "4i", 0.4669, 0, 0.1869], ["O", "2a", 0, 0, 0], ["O", "4i", 0.0287, 0, 0.6564], ["O", "4i", 0.2941, 0, 0.3764], ["O", "4i", 0.3251, 0, 0.0299], ["O", "4i", 0.3721, 0, 0.7175]], "relaxed_in": "r²SCAN", "starting_structure": "a calculated one from the Open Quantum Materials Database"}, "ground_state": {"method": "r²SCAN", "program": "our DFT code", "energy_above_hull_meV_per_atom": 27, "magnetic_order_without_4f_moments": "none"}, "notes_on_the_results": {"notes": ["VASP then ran HSE06 on two of the defect's structures and on the perfect cell, with the atoms held. Those are the states that were stable in r²SCAN or might become so, and the hybrid hasn't tested any other charge. The valence-band top is the perfect cell's highest level, moved by r²SCAN's step from its k-point to the true top, and the gap of 5.6 eV is HSE06's by our DFT code. The 4f electrons of Dy are held in the core, so any band edge, level or trapping that they would bring is left out.", "As the Fermi level rises through the gap, the defect's charge seems to go from +1 to −1. (+1/−1) isn't settled: at a charge of 0, the search for a trapped electron found only one that has at most a quarter of its orbital on any one atom, and whose depth this method can't give. Such a carrier can still be a small polaron that one atom shares with its neighbours. By r²SCAN or r²SCAN+rVV10, with the self-interaction taken out, most that we examined had over two thirds of their orbital on seven atoms. Whatever that state's energy, the charges +1 and −1 cross 5.23 eV above the valence-band top and 0.33 eV below the conduction-band bottom, so the donor level is at least that deep. The charge of −1 may not be stable at all, since the state at a charge of 0 may lie lower.", "Counting from the valence-band top, the study from r²SCAN's energies, in the same gap, has (+1/−1) unsettled at 5.22 eV. Not all of that study's levels are settled.", "At a charge of +1, it has 6 Dy at 2.75 to 2.80 Å and 10 O at 3.00 to 3.25 Å, where O had 6 Dy at 2.47 to 2.71 Å and 10 O at 3.04 to 3.25 Å. At a charge of −1, it has 6 Dy at 2.74 to 2.81 Å and 10 O at 2.96 to 3.25 Å, where O had 6 Dy at 2.47 to 2.71 Å and 10 O at 3.04 to 3.25 Å.", "HSE06 often makes so wide a gap too narrow, by a few tenths of an eV or, in the widest, by over 2 eV, so levels may lie further from one edge or both than is given, and one just inside the true gap may be missed.", "The remaining notes are on the crystal's structure and ground state.", "The crystal lies 27 meV per atom above another structure of this formula, one from the Materials Project in space group Ia-3."]}, "run_times": {"this_property": ["Our DFT code, r²SCAN single point (15 atoms, 60 k-points): 9 s on 4 vCPUs (AMD EPYC).", "Our DFT code, HSE06 single point with band energies (15 atoms, 36 k-points, bands at 4 k-points): 94 s on 16 vCPUs (AMD EPYC).", "Our DFT code, r²SCAN single point with band energies (15 atoms, 108 k-points, bands at 4 k-points): 11 s on 4 vCPUs (AMD EPYC).", "Our DFT code, r²SCAN DFPT Γ-point phonons, permittivity and Born charges with their ground state (15 atoms, 60 k-points, 80-point k-mesh for the field's response in a reduced basis, 192-point k-mesh for the sum of the electric susceptibility): 12 min on 16 vCPUs (Intel Xeon).", "pydefect, finite-size charge corrections, 16 runs: 2 to 4 s each on 4 vCPUs, summing to 39 s.", "Its runs, timed or not, include those on the perfect crystal, and the semilocal search for the defect's structures."]}}